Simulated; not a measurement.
{"formula": "Ag2ZnSiS4", "space_group": "Pc", "property": "spontaneous polarisation and its reversal", "method": {"name": "r²SCAN, by the Berry phase along a path from a relaxed non-polar structure, at 0 K", "program": "The DFT code, with our own scripts for that structure, the path, the branch and the barrier", "known_error": "The error of these figures isn't known, since our tests against measurement counted no such run."}, "notes": ["Of six far references that were found, DFT was given only the two that a learned potential, PET-OMat, chose after relaxing each itself. No value here is the potential's.", "The search can miss a real ferroelectric, as in our tests it did NaNO₂, which reverses by turning its groups.", "The remaining notes are on the crystal's structure and ground state.", "r²SCAN puts Cu's and Ag's filled d levels too high, so such a compound's gap is typically 0.6 to 1.1 eV too narrow, and can close."], "caution": "Some of these results are doubtful; see the notes after them.", "structure": {"cell": {"a": 6.427, "b": 6.553, "c": 10.163, "beta": 128.8}, "sites": [["Ag", "2a", 0, 0.1536, 0], ["Ag", "2a", 0.234, 0.3205, 0.7475], ["Zn", "2a", 0.7418, 0.3142, 0.242], ["Si", "2a", 0.4979, 0.184, 0.4951], ["S", "2a", 0.1529, 0.1994, 0.4816], ["S", "2a", 0.4096, 0.3156, 0.2733], ["S", "2a", 0.6124, 0.1265, 0.0075], ["S", "2a", 0.8166, 0.3406, 0.7188]], "relaxed_in": "r²SCAN", "starting_structure": "a calculated one from the Materials Project"}, "values": {"spontaneous_polarisation_μC_per_cm2": null, "switching_barrier_upper_bound_meV_per_atom": null, "polar_well_depth_upper_bound_meV_per_atom": null, "ideal_switching_field_upper_bound_MV_per_cm": null}, "ground_state": {"method": "r²SCAN", "program": "dft", "energy_above_hull_meV_per_atom": 0, "magnetic_order": "none"}, "notes_on_the_results": {"notes": ["This run failed a check, so its figures are only in these notes, as calculated, and aren't given as values. The route that was found is so long and so high that it says little of the crystal's own polarisation.", "The polarisation came out as 16.2 μC/cm², along −a. The polarisation is the change from the reference, a non-polar structure halfway to the reversed crystal, on the one branch that the Berry phase follows over 11 points of a path from there to the crystal, which are interpolated and not relaxed. It is the charge that this route carries, and one that moves other atoms, or turns whole molecules, can give another size or the opposite sign.", "Relaxed with its symmetry held, the reference has space group P2/c, and came out 253 meV per atom above the crystal.", "With its own axes and origin, it has a = 6.461 Å, b = 6.72 Å, c = 9.199 Å and beta = 126.46°, with Ag at 2a (0, 0, 0), Ag at 2f (0.5, 0.4584, 0.25), Zn at 2d (0.5, 0, 0), Si at 2e (0, 0.4883, 0.25), S at 2e (0, 0.7921, 0.25), S at 2f (0.5, 0.0944, 0.25) and S at 4g (0.2496, 0.323, 0.4787).", "From the reference to the crystal, the crystal's sites move along the polarisation by Ag1 +0.82, Ag2 −0.70, Zn −0.79, Si +0.80, S1 −0.28, S2 +0.08, S3 +0.15 and S4 +0.06 Å, measured from the mean of the S atoms. The largest shift in any direction is 1.52 Å, of Ag.", "Barrier to reversal: at most 313 meV per atom, at 45% of the way from the crystal to the reference. The points between the two are interpolated and not relaxed, so the hump may be far smaller or absent on a better path, and another route could be easier. Without the hump, the barrier would be the reference's own height.", "No switching field is given, since that needs a clear barrier, and a polarisation that is sizeable and grows steadily all along the path.", "The path has a gap at every point that was calculated, and the reference's is 0.64 eV.", "Another reference, in space group Pban, lies 59.6 meV per atom above the crystal, so the polar well is at most that deep. Its unrelaxed path's barrier is 656 meV per atom. By that route the polarisation would be 63.7 μC/cm² along [1 0 −0.34], since other atoms end in other places, and so more or less charge is carried across the crystal.", "The search found only far references, which take a large shear, or a shift of over 1.2 Å for some atom or 0.56 Å as a root mean square. A real crystal may well not switch by so long a route.", "A path with a barrier of over 300 meV per atom doesn't show that a field could reverse the crystal."]}, "run_times": {"this_property": ["The learned potential PET-OMat, screening of polarisation-switching paths (16 atoms, 6 paths): 40 s on 4 vCPUs (AMD EPYC).", "r²SCAN relaxation, 5 runs (16 atoms): from 7 s (36 k-points, 2 steps) to 18 s (36 k-points, 14 steps) on 16 vCPUs (AMD EPYC), summing to 61 s.", "r²SCAN single point (16 atoms, 120 k-points): 7 s on 16 vCPUs (AMD EPYC).", "r²SCAN single point with band energies, 2 runs (16 atoms): 9 s (36 k-points, bands at 73 k-points) and 15 s (72 k-points, bands at 132 k-points) on 16 vCPUs (AMD EPYC).", "r²SCAN single point with band energies, 2 runs (16 atoms, bands at 5 k-points): 10 s (36 k-points) and 14 s (72 k-points) on 4 vCPUs (AMD EPYC).", "r²SCAN single point with Berry-phase polarisation, 22 runs (16 atoms): from 30 s (5×5×5 k-mesh) to 64 s (150 k-points) on 16 vCPUs (AMD EPYC), summing to 17 min.", "Together these used 5.0 vCPU-hours."]}}